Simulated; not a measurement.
{"formula": "SrGa2O4", "space_group": "P2_1", "property": "point defect", "of": {"defect": "interstitial Ga"}, "method": {"name": "HSE06 supercell at one k-point, with the atoms held where r²SCAN left them after a search in PBEsol, and corrected for its size", "program": "VASP 6.6.1, with our DFT code for the band gap and the permittivities, and pydefect 0.10.1 for the correction"}, "notes": ["Charges from +3 to +1 were calculated, in a supercell of 56 atoms whose images lie 9.7 Å apart. There, at one mean-value k-point, away from Γ, VASP relaxed nine defect structures with PBEsol, and then, with r²SCAN, the best at each charge that the defect held. A relaxation stops, often at its first step in the second functional, once it is predicted to gain under 4 meV more in the first or 8 meV in the second, and that gain is counted. One that runs out of steps may have up to 50 meV left. The size correction (after Kumagai and Oba) uses a static permittivity of 7.8 to 11.1 by axis.", "Only its likeliest places were calculated, so a lower one may have been missed. Only the nearest neighbours are listed, so longer bonds may be left out.", "The remaining notes are on the crystal's structure and ground state.", "The gap in r²SCAN is typically 20 to 30% too narrow, by our tests."], "caution": "Some of these results are doubtful; see the notes after them.", "structure": {"cell": {"a": 5.316, "b": 8.984, "c": 8.496, "beta": 93.77}, "sites": [["Sr", "2a", 0.1964, 0, 0.0361], ["Sr", "2a", 0.2459, 0.008, 0.49], ["Ga", "2a", 0.1927, 0.6756, 0.3242], ["Ga", "2a", 0.2239, 0.6726, 0.7159], ["Ga", "2a", 0.2694, 0.3449, 0.2024], ["Ga", "2a", 0.2942, 0.333, 0.8094], ["O", "2a", 0.0627, 0.7931, 0.852], ["O", "2a", 0.0894, 0.4841, 0.7298], ["O", "2a", 0.0961, 0.7361, 0.5201], ["O", "2a", 0.1165, 0.1568, 0.7898], ["O", "2a", 0.3419, 0.4925, 0.3469], ["O", "2a", 0.3694, 0.4075, 0.0103], ["O", "2a", 0.3944, 0.8293, 0.2699], ["O", "2a", 0.4293, 0.1685, 0.2643]], "relaxed_in": "r²SCAN", "starting_structure": "a guess, made by putting other elements into another crystal's structure, and relaxing or resizing it with learned potentials"}, "values": {"host_band_gap_eV": 4.81, "stable_charges": null, "transition_levels": [{"charges": "+3/+1", "above_valence_band_eV": 2.86, "below_conduction_band_eV": 1.95}, {"charges": "+1/0", "above_valence_band_eV": null, "below_conduction_band_eV": null}]}, "ground_state": {"method": "r²SCAN", "program": "our DFT code", "energy_above_hull_meV_per_atom": 7, "magnetic_order": "none"}, "notes_on_the_results": {"notes": ["VASP then ran HSE06 on three of the defect's structures and on the perfect cell, with the atoms held. Those are the states that were stable in r²SCAN or might become so, and the hybrid hasn't tested any other charge. The valence-band top is the perfect cell's highest level, moved by r²SCAN's step from its k-point to the true top, and the gap of 4.8 eV is HSE06's by our DFT code.", "The study in r²SCAN has these doubts. No charge more negative than +1 was calculated. The defect may rearrange again to take more carriers, so which of those are stable isn't known. The hybrid ran only on its structures, so a level beside a charge of 0 isn't settled here either.", "As the Fermi level rises through the gap, the defect's charge seems to go from +3 to +1, then 0. (+3/+1) lies 2.86 eV above the valence-band top and 1.95 eV below the conduction-band bottom. It takes more than one electron at once (negative U), and there the charge +2 lies 0.36 eV higher. (+1/0) is shallow: no supercell had that charge, and a hydrogen-like model with a calculated band mass of 0.38 free-electron masses binds it by roughly 0.058 eV. No negative state was found to be stable in the gap.", "Counting from the valence-band top, the study from r²SCAN's energies, in the same gap, has (+3/+1) at 2.76 eV; (+1/0) shallow, about 0.058 eV from the conduction-band bottom by a hydrogen-like model. Not all of that study's levels are settled.", "At a charge of +3, it has 5 O at 1.89 to 2.14 Å. At a charge of +1, it has 3 O at 2.06 to 2.12 Å.", "No run was made at a charge of 0, so a deeper state there isn't ruled out. No run was made at a negative charge, since the search stops where PBEsol shows no level of the defect's own for more electrons, so such a state isn't ruled out. No search was made for a distortion that traps its electron on the host's atoms, and one so light is taken to stay free.", "HSE06 often makes so wide a gap too narrow, by a few tenths of an eV or, in the widest, by over 2 eV, so levels may lie further from one edge or both than is given, and one just inside the true gap may be missed.", "The remaining notes are on the crystal's structure and ground state.", "The crystal lies 7 meV per atom above another structure of this formula, one from the Materials Project in space group P2_1/c."], "on_the_method": {"known_error": "This sort of defect wasn't checked systematically, but donors' levels deeper than 0.1 eV were 0.3 eV from measured ones on average, and anion vacancies' 0.5 eV."}}, "run_times": {"this_property": ["Our DFT code, r²SCAN single point (28 atoms, 24 k-points): 35 s on 4 vCPUs (Intel Xeon).", "Our DFT code, HSE06 single point (28 atoms, 16 k-points): 3.2 min on 16 vCPUs (Intel Xeon).", "Our DFT code, r²SCAN single point with band energies (28 atoms, 54 k-points, bands at 4 k-points): 11 s on 16 vCPUs (AMD EPYC).", "Our DFT code, r²SCAN DFPT Γ-point phonons, permittivity and Born charges with their ground state (28 atoms, 24 k-points, further k-points of its own for the field's response): 6.7 min on 16 vCPUs (Intel Xeon).", "pydefect, finite-size charge corrections, 15 runs: 2 to 3 s each on 4 vCPUs, summing to 32 s.", "Its runs, timed or not, include those on the perfect crystal, and the semilocal search for the defect's structures."]}}